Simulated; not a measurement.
{"material": "amorphous Hf₈₀Al₂₀ oxynitride with 48% N", "nominal_atomic_percent": {"Al": 7.9, "Hf": 31.59, "N": 29.04, "O": 31.46}, "how_its_cells_were_made": "The learned potential PET-MAD-S 1.6 cooled 6 melts of about 102 atoms (starting temperature 4200 to 4500 K) at 93 to 300 K/ps, with its pressure corrected to DFT's, to 45% of their starting temperature, and then to 300 K in a few ps. VASP, in r²SCAN+rVV10 without spin, then relaxed each glass's atoms and volume at 0 K. Springs kept the hot anions from pairing. So fast a quench leaves more disorder than a real glass has, and the composition may really crystallise or unmix.", "cell": "Number 3 of 6. One cell's values scatter about the glass's.", "atoms_in_the_cell": {"Al": 8, "Hf": 33, "N": 30, "O": 33}, "structure": {"method": "A learned potential's quench, last relaxed in r²SCAN+rVV10 by our DFT code.", "cubic_cell_side_angstrom": 10.821, "positions_angstrom": {"Al": [[2.52, 2.51, 8.56], [8.93, 1.35, 5.7], [8.57, 6.33, 6.17], [4.1, 8.96, 2.18], [9.05, 9.03, 5.38], [7.95, 3.83, 8.32], [5.71, 5.71, 5.37], [2.8, 5.61, 10.09]], "Hf": [[4.88, 0.51, 10.05], [8.18, 5.78, 0.39], [3.43, 3.51, 0.98], [10.14, 1.62, 9.7], [4.57, 8.03, 10.49], [8.55, 0.6, 2.47], [6.02, 8.07, 7.71], [0.08, 4.03, 4.73], [5.47, 5.13, 9.26], [7.0, 2.74, 0.54], [3.65, 3.16, 4.25], [4.12, 7.99, 4.77], [3.48, 10.41, 7.38], [0.32, 6.97, 0.02], [7.37, 0.41, 8.22], [6.05, 10.57, 5.35], [2.22, 8.06, 8.67], [5.43, 5.74, 2.18], [2.15, 6.26, 2.33], [2.91, 5.25, 7.21], [4.87, 0.83, 2.54], [9.65, 6.68, 3.12], [10.81, 4.62, 8.17], [7.59, 3.68, 3.75], [0.94, 0.92, 6.01], [7.88, 8.88, 10.57], [6.92, 8.39, 3.08], [0.02, 3.71, 0.95], [10.34, 9.44, 7.96], [0.94, 9.17, 3.14], [1.83, 10.73, 10.56], [1.23, 1.36, 2.69], [5.49, 2.47, 6.52]], "N": [[0.42, 7.61, 1.9], [4.33, 10.28, 0.92], [5.19, 0.82, 7.88], [4.15, 6.85, 8.49], [7.23, 1.38, 6.27], [5.65, 6.91, 3.98], [4.75, 9.12, 6.37], [1.65, 9.3, 7.14], [5.37, 7.76, 1.49], [3.42, 4.12, 8.92], [5.9, 4.0, 4.78], [9.03, 5.03, 4.5], [9.02, 5.01, 7.43], [2.65, 7.33, 0.12], [4.8, 1.39, 4.73], [8.02, 7.25, 1.84], [9.89, 5.46, 1.3], [4.59, 5.21, 0.27], [3.66, 4.74, 2.77], [3.2, 2.04, 2.47], [1.74, 4.8, 0.65], [7.24, 4.26, 10.0], [9.86, 10.63, 6.27], [2.8, 8.08, 3.22], [1.32, 6.1, 8.82], [0.74, 1.67, 0.52], [3.45, 9.68, 9.28], [8.91, 10.21, 9.37], [7.07, 4.46, 1.92], [5.14, 9.69, 3.59]], "O": [[8.87, 1.91, 0.85], [10.37, 8.39, 4.3], [9.22, 7.34, 10.16], [6.71, 1.7, 2.48], [1.8, 10.34, 1.69], [6.79, 1.14, 10.07], [1.1, 4.78, 6.4], [0.66, 8.78, 9.8], [3.99, 6.22, 5.81], [6.18, 9.43, 9.45], [8.71, 1.95, 4.02], [3.67, 3.62, 6.28], [0.85, 5.62, 3.69], [0.58, 0.29, 8.91], [2.54, 1.37, 7.15], [10.34, 2.41, 5.97], [1.7, 2.54, 4.66], [9.97, 3.81, 9.94], [6.51, 7.02, 9.68], [5.01, 2.2, 0.6], [8.16, 7.55, 4.64], [6.24, 3.94, 7.69], [10.37, 10.81, 2.75], [9.42, 7.9, 6.86], [7.23, 9.52, 6.91], [7.84, 10.07, 4.23], [1.57, 10.82, 4.37], [0.04, 3.05, 2.86], [3.03, 1.5, 9.93], [7.64, 9.91, 1.47], [0.78, 2.76, 8.46], [8.59, 2.14, 8.41], [6.74, 6.52, 6.63]]}}, "density": {"method": "The volume that VASP's r²SCAN+rVV10 gave after the learned potential's quench.", "known_error": "It was 4% from the measured density (root mean square) in 45 oxide glasses and dense films.", "g_per_cm3": 9.24}, "thermal_conductivity": {"method": "Calculated by the harmonic theory of Allen and Feldman, in r²SCAN+rVV10 without spin, by our plane-wave PAW DFT code. That relaxed the cell's atoms again at its volume, to 0.003 eV/Å, and found its force constants by perturbation theory, at 500 eV and Γ. They were interpolated to 4×4×4 wavevectors, with the long-ranged forces of the Born charges. A mode's diffusivity sums its couplings to the others by the heat flux, and we gave that sum's delta function a Gaussian's standard deviation of 1.2 meV, which is four spacings of the lower half of the modes. The modes have Bose–Einstein statistics, and the structure is frozen at every temperature. Anharmonicity, the long free paths of sound waves, any electrons' heat and a film's interfaces are left out.", "known_error": "It usually reads low, and it failed its check on films. For about 55 bulk oxide glasses at room temperature, it gave a median 0.8 of the measured value, and 0.65 to 1.1 for eight in ten. About a quarter of those were measured as diffusivities, which we multiplied by our own heat capacities. For 19 oxide and nitride films the median was 0.8 too, but that range was 0.5 to 1.6, and it predicted the changes between one laboratory's films no better than assuming none. In–Zn and In–Ga–Zn oxides read 0.45 to 0.75, and no oxide of Hf or Zr could be checked. Other temperatures are nearly unchecked, and the cold values can be much lower still, as Si₃N₄'s was at 100 K.", "at_300_k_w_per_m_k": 0.856, "along_x_y_and_z_at_300_k_w_per_m_k": [0.866, 0.876, 0.825], "by_temperature_w_per_m_k": {"100 K": 0.405, "150 K": 0.563, "200 K": 0.69, "250 K": 0.786, "300 K": 0.856, "400 K": 0.945, "500 K": 0.995, "600 K": 1.03}}, "dielectric_response": {"method": "Perturbation theory in r²SCAN+rVV10 by our DFT code, on a shifted 2×2×2 mesh, with the ions' part from the harmonic modes at Γ. One soft mode can dominate that part in a cell.", "known_error": "These weren't themselves checked against measurements. In 356 oxide cells both constants were a median 2% above those of a method in VASP, whose static constant erred by about 25% against measured oxides. That one was 1.6 to 1.8 times too high for five of nine films with much La or Zr, and only 0.4 to 0.6 of the four highest measured constants, those of Nb₂O₅, SrTa₂O₆, LaLuO₃ and a bismuth borate.", "electronic_dielectric_constant": 5.78, "static_dielectric_constant": 26.1, "mean_born_charges_e": {"Al": 3.02, "Hf": 4.86, "N": -3.25, "O": -2.64}}, "notes_on_the_results": {"remarks": ["1 of the 6 melts showed Bragg peaks at first, and ended amorphous only when cooled again, faster."]}, "run_times": ["r²SCAN+rVV10 relaxation, perturbation theory with a field and Allen–Feldman sums in our DFT code (104 atoms): 1,081 s on 16 vCPUs (AMD EPYC)."]}